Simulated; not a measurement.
{"formula": "Cs2LiTiSb2", "space_group": "Ibam", "property": "relaxed structure and formation energy", "method": {"name": "r²SCAN+rVV10", "program": "dft"}, "notes": ["A learned potential took the relaxation's first steps, and DFT finished it. No distortion of lower symmetry was looked for, except any that an order of spins or orbitals brings, so the crystal may be unstable against one.", "The values with spin–orbit coupling rest on a further run, with no atom moved and the spins started along c. All the others leave it out.", "The hull is built from a list of measured and predicted phases of these elements, in the same method. Most of those were relaxed by a learned potential and then loosely by DFT, which in a few left the potential's cell as it was.", "In our tests the cohesive energies of 22 transition metals missed by 0.4 eV per atom on average, and a compound carries its elements' errors in proportion.", "Our list of phases has no other structure of this formula, so none was compared.", "Its gap is called direct or indirect in the zone of the magnetic cell, which is twice as large as the crystal's primitive cell and folds its bands.", "Without a U, the gap in r²SCAN+rVV10 of a compound with moments on an open d shell can be several times too narrow.", "r²SCAN+rVV10 can choose the wrong magnetic order, or give one to a crystal that really has none."], "values": {"formation_energy_eV_per_atom": -0.689, "energy_above_hull_meV_per_atom": 0, "cohesive_energy_eV_per_atom": 2.97, "band_gap_eV": 0.68, "gap_is_direct": true, "least_direct_gap_eV": 0.68, "density_g_per_cm3": 4.52, "volume_Å3_per_atom": 34.55, "magnetic_order": "antiferromagnetic", "kind_of_order_is_decided_in_this_method": true, "net_moment_μB_per_formula_unit": 0.0, "formation_energy_with_spin_orbit_eV_per_atom": -0.69, "band_gap_with_spin_orbit_eV": 0.68, "dimensions_of_bonding": 3, "is_polar": false, "nearest_neighbours_Å": {"Ti–Sb": 2.76, "Li–Sb": 2.94, "Cs–Sb": 3.81}, "neighbours": {"Cs": "6 Sb at 3.81 to 4.56 Å, 2 Li at 3.86 Å, 2 Ti at 4.03 Å and 6 Cs (2 at 4.23, 2 at 4.28 and 2 at 4.64 Å)", "Li": "4 Sb at 2.94 Å, 2 Li at 3.43 Å, 2 Ti at 3.51 Å and 4 Cs at 3.86 Å", "Ti": "4 Sb at 2.76 Å, 2 Ti at 3.43 Å, 2 Li at 3.51 Å and 4 Cs at 4.03 Å", "Sb": "2 Ti at 2.76 Å, 2 Li at 2.94 Å and 5 Cs at 3.81 to 4.09 Å [1 more Cs at 4.56 Å]"}, "lowest_mixture_of_other_formulas": [{"formula": "Cs2Sb", "space_group": "Pnma", "share_of_atoms": 0.333, "formation_energy_eV_per_atom": -0.616, "structure_is_from": "the Materials Project"}, {"formula": "CsLi2Sb", "space_group": "Pmmn", "share_of_atoms": 0.333, "formation_energy_eV_per_atom": -0.703, "structure_is_from": "OQMD"}, {"formula": "Ti10Sb7", "space_group": "P-31m", "share_of_atoms": 0.283, "formation_energy_eV_per_atom": -0.593, "structure_is_by_analogy": true}, {"formula": "Cs5Sb4", "space_group": "C2/m", "share_of_atoms": 0.05, "formation_energy_eV_per_atom": -0.626, "structure_is_by_analogy": true}], "energy_above_that_mixture_meV_per_atom": -50}, "structure": {"cell": {"a": 7.011, "b": 17.256, "c": 6.854}, "sites": [["Cs", "8j", 0.2232, 0.1789, 0], ["Li", "4a", 0, 0, 0.25], ["Ti", "4b", 0.5, 0, 0.25], ["Sb", "8j", 0.2287, 0.4157, 0]], "relaxed_in": "r²SCAN+rVV10", "before_relaxation": {"source": "a guess, made by putting other elements into another crystal's structure, and relaxing or resizing it with learned potentials", "space_group": "Ibam", "cell": {"a": 7.035, "b": 17.379, "c": 6.901}, "sites": [["Cs", "8j", 0.2203, 0.1761, 0], ["Li", "4a", 0, 0, 0.25], ["Ti", "4b", 0.5, 0, 0.25], ["Sb", "8j", 0.2227, 0.4169, 0]]}}, "notes_on_the_results": {"notes": ["The formation energy is relative to bcc Cs, bcc Li, ω-Ti (lower in r²SCAN+rVV10 than its usual form) and rhombohedral Sb.", "The relaxed crystal is itself among the listed phases, one built by analogy with a form of Cs₂LiAlSb₂."], "on_the_method": {"known_error": "On compounds with a large volume per atom in our tests, it missed measured formation enthalpies by 0.06 eV per atom and volumes by 1.7% on average. Its competing phases and elements may have used any of our builds. Put on one zero, their energies agreed within 0.13 meV per atom in nine of ten, but about one magnetic run in fifty ended in another state."}}, "run_times": {"relaxation_and_ground_state": ["The learned potential PET-MAD, first guess at the structure, which DFT may not use (12 atoms): 10 s on 4 vCPUs (AMD EPYC).", "r²SCAN+rVV10 single point, 6 runs (12 atoms): from 10 s (32 k-points, light settings) to 26 s (48 k-points, spin-polarised, light settings) on 4 vCPUs (Intel Xeon), summing to 2.0 min.", "r²SCAN+rVV10 single point, 10 runs (spin-polarised): from 8 s (24 atoms, 16 k-points, light settings) to 63 s (24 atoms, 64 k-points) on 16 vCPUs, summing to 3.9 min.", "r²SCAN+rVV10 relaxation (12 atoms, 48 k-points, spin-polarised, 6 steps): 26 s on 16 vCPUs (Intel Xeon).", "r²SCAN+rVV10 single point with band energies, 3 runs (24 atoms, spin-polarised): from 29 s (25 k-points, bands at 9 k-points) to 2.3 min (64 k-points, bands at 63 k-points) on 16 vCPUs (Intel Xeon), summing to 3.7 min.", "r²SCAN+rVV10+SOC single point with band energies (24 atoms, 25 k-points, bands at 9 k-points): 99 s on 16 vCPUs (Intel Xeon).", "Together these used 2.7 vCPU-hours."]}}